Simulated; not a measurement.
{"formula": "USbSe4", "space_group": "C2/m", "property": "refractive index and optical absorption", "method": {"name": "r²SCAN+rVV10 by independent particles, moved to HSE06's gap, without excitons, local fields, phonons or spin–orbit coupling", "program": "dft", "known_error": "We have no test on magnets, and in our tests on 54 other crystals with direct gaps over 1.2 eV, it missed the refractive index measured below the gap by 3% on average."}, "notes": ["Spin–orbit coupling, which is left out, splits a partly filled f shell, and may change the gap and this spectrum markedly.", "The onsets share the error of HSE06's gap. We have no test on such magnets, and in our tests on four magnetic dioxides of actinides HSE06 missed the measured gap by 0.3 eV on average.", "The remaining notes are on the crystal's structure and ground state.", "A partly filled 5f shell has several states in r²SCAN, and a calculation can end in one that is up to 0.1 eV per atom above the lowest, with another gap and another ranking of the magnetic orders.", "The ground state's moments on uranium are the spins alone, without the orbital moments that spin–orbit coupling brings. The real moments on uranium, and their order, may be quite different, or they may vanish.", "r²SCAN puts the filled 5f levels of uranium too high and the empty ones too low, so the real gap may be much wider than r²SCAN's.", "With spin–orbit coupling a gap in r²SCAN+rVV10 is usually too narrow, so it needn't be nearer the real one than the gap without.", "r²SCAN+rVV10 can choose the wrong magnetic order, or give one to a crystal that really has none."], "caution": "Some of these results are doubtful; see the notes after them.", "values": {"refractive_index_at_long_wavelengths": 3.23, "electronic_permittivity": 10.4, "refractive_index_at_589_nm": 3.92, "refractive_index_at_589_nm_by_polarisation": {"nearly perpendicular to the bc plane": 3.12, "at 7° from b": 4.2, "at 9° from c": 4.33}, "birefringence_at_long_wavelengths": 0.745, "birefringence_at_589_nm": 1.207, "abbe_number": null, "onset_of_direct_absorption_at_1_per_μm_eV": 1.33, "onset_above_band_gap_eV": 0.17, "onset_of_direct_absorption_at_10_per_μm_eV": 2.11, "direct_absorption_at_589_nm_per_μm": 9.8, "efficiency_of_an_ideal_solar_cell_0.5_μm_thick_by_direct_absorption_percent": 27.6}, "structure": {"cell": {"a": 14.051, "b": 4.1, "c": 7.077, "beta": 120.18}, "sites": [["U", "2a", 0, 0, 0], ["Sb", "2d", 0, 0.5, 0.5], ["Se", "4i", 0.1257, 0, 0.8076], ["Se", "4i", 0.3748, 0, 0.7163]], "relaxed_in": "r²SCAN+rVV10", "starting_structure": "a calculated one from the Alexandria database"}, "ground_state": {"method": "r²SCAN+rVV10", "program": "dft", "energy_above_hull_meV_per_atom": 52, "magnetic_order": "antiferromagnetic"}, "notes_on_the_results": {"notes": ["Every transition is moved up by 0.54 eV, which makes the least direct gap 1.23 eV, as in HSE06. The band gap in HSE06 is 1.15 eV, and without phonons nothing is absorbed between the two.", "The transition across r²SCAN+rVV10's least direct gap is forbidden or nearly so: its Kane energy 2|p|²/m is under 0.01 eV. The first transition at that point whose mean Kane energy is 1 eV or more lies 1.20 eV higher.", "Some polarisation reaches 1 per μm at 1.31 eV, and at 1.40 eV all of them do, a spread of 0.09 eV. The first polarisation lies at 17° from c and the last at 21° from a, 83° apart.", "Up to 8 eV, the mean ε₂, smoothed by 0.1 eV, has a peak of 16 at 3.7 eV.", "Light of 589 nm lies above the direct gap, so the index there is the real part of a complex one, which we haven't tested and which can change fast with the wavelength. The mean index rises by 0.2364 from 656 to 486 nm, for an Abbe number of 12.4, which doesn't count, since the crystal absorbs at or near those wavelengths.", "Sunlight (AM1.5G) offers 42.3 mA/cm² above the band gap of 1.15 eV, of which a film 500 nm thick on a mirror, with no reflection at its front, absorbs 35.1 by direct transitions. With only the radiative loss of a perfect absorber with that gap, a film's efficiency would be 27.6%.", "In a magnet one shift for all transitions is crude, and those within an ion's own shell, which colour many such crystals, are missing. Local fields would lower the index and the absorption most for light polarised perpendicular to its layers. In our tests on four layered semiconductors, that index less the one within the layers was 0.2 to 0.6 too high, so a large birefringence may be half the real one, and a small one many times too small or of the wrong sign. With uranium, spin–orbit coupling could lower the edge by anything from almost nothing to about 1.2 eV, and no value from this spectrum is corrected for that. If p, d or f levels of uranium and Sb form a band edge, spin–orbit coupling mixes them, which can brighten a weak or forbidden transition, though not one that parity forbids, and can shrink the spread between polarisations. r²SCAN+rVV10 misplaces the f levels of uranium, so the transitions from or to them are unreliable."]}, "run_times": {"this_property": ["HSE06 single point with band energies, 2 runs (12 atoms, 3×3×3 k-mesh, bands at 9 k-points, spin-polarised): 12 to 14 min each on 16 vCPUs.", "PBEsol+U single point, 2 runs (12 atoms, 8 k-points, spin-polarised): 7 s to 2.1 min each on 4 vCPUs.", "PBEsol+U search for the lowest filling of the orbitals (12 atoms, 8 k-points, spin-polarised, light settings): 4.5 min on 4 vCPUs (Intel Xeon).", "r²SCAN+rVV10 single point with independent-particle optics, 2 runs (12 atoms, 144 k-points, spin-polarised): 69 s (1 k-point for the optics, 44 empty bands) and 49 min (87 empty bands, k·p interpolation between the k-points) on 16 vCPUs (AMD EPYC).", "Together these used 21 vCPU-hours."]}}